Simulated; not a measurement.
{"formula": "HoRh2", "space_group": "Fd-3m", "property": "relaxed structure and ground state", "method": {"name": "PBEsol", "program": "VASP 6.6.1", "in_general": "The crystal is relaxed with density functional theory in VASP, a plane-wave PAW code, using PBEsol, a GGA functional, with spin. DFT starts from a learned potential's guess (PET-MAD or PET-OMat) where that lies near the starting structure, and from the starting structure too where the guess goes far. A few collinear magnetic orders are tried wherever a moment survives, and the relaxation keeps the starting symmetry unless such an order lowers it. All this is at 0 K, for perfectly ordered crystals, without zero-point energy, spin–orbit coupling, a Hubbard U or long-range dispersion forces. VASP gives the energies, forces and stresses, and our own optimiser moves the atoms and the cell, with the stress corrected for the finite cutoff.", "caveats": ["Holding 4f in the core can leave false steps in formation energy against La and Lu, which keep it in the valence. We haven't measured them in PBEsol. A frozen 4f shell overstates the lanthanides' contraction. In our r²SCAN tests against measured cells, insulators' volumes were typically 2% too large with Pr or Nd and 1 to 2% too small with Dy to Tm, against 0.5% too large with Y, La or Lu.", "Our PAW files hold the 4f electrons of Ho in the core, as those of a trivalent ion, so its 4f moments and levels are left out unless a method treats that shell by name."]}, "notes": ["Ho is calculated as trivalent, with its 4f electrons held in the core, so their moment and levels are left out.", "Holding 4f in the core can leave false steps in formation energy against La and Lu, which keep it in the valence. We haven't measured them in PBEsol. A frozen 4f shell overstates the lanthanides' contraction. In our r²SCAN tests against measured cells, insulators' volumes were typically 2% too large with Pr or Nd and 1 to 2% too small with Dy to Tm, against 0.5% too large with Y, La or Lu."], "values": {"volume_Å3_per_atom": 16.97, "density_g_per_cm3": 12.1, "formation_energy_eV_per_atom": -0.749, "band_gap_eV": 0.0, "magnetic_order_without_4f_moments": "none"}, "structure": {"origin_choice": 2, "cell": {"a": 7.412}, "sites": [["Ho", "8a", 0.125, 0.125, 0.125], ["Rh", "16d", 0.5, 0.5, 0.5]], "relaxed_in": "PBEsol", "starting_structure": "a measured one from the Crystallography Open Database", "before_relaxation": {"space_group": "Fd-3m", "origin_choice": 2, "cell": {"a": 7.425}, "sites": [["Ho", "8a", 0.125, 0.125, 0.125], ["Rh", "16d", 0.5, 0.5, 0.5]]}}, "measured": ["Measured at an unlisted temperature: a = 7.425 Å (Loebich and Raub, Journal of the Less-Common Metals 46, 1, 1976; COD 1522391). The relaxed volume is 0.5% smaller."], "notes_on_the_results": {"notes": ["Relaxed HoRh₂: space group Fd-3m, 6 atoms in the primitive cell, 16.97 Å³ per atom, 12.10 g/cm³", "Neighbours: Ho has 12 Rh at 3.07 Å and 4 Ho at 3.21 Å. Rh has 6 Rh at 2.62 Å and 6 Ho at 3.07 Å [icosahedron].", "Formation energy: −0.749 eV per atom, from hcp Ho (space group P6_3/mmc) and fcc Rh (space group Fm-3m).", "Magnetism: no moments. No lower state came from starting with parallel spins. Ho's 4f moment is left out, since its 4f electrons are held in the core.", "Band gap (PBEsol): none, so it is a metal. The density of states at the Fermi level, averaged over about 0.1 eV, is 0.49 per eV per atom."]}, "run_times": {"this_calculation": ["VASP, PBEsol single point, 4 runs (6 atoms): from 16 s (4×4×4 k-mesh, spin-polarised, light settings) to 48 s (6×6×6 k-mesh, spin-polarised, light settings) on 16 vCPUs (AMD EPYC), summing to 2.4 min.", "The learned potential PET-OMat, finite-difference Hessian to precondition DFT's relaxation (6 atoms): 9 s on 4 vCPUs (AMD EPYC).", "VASP, PBEsol relaxation (6 atoms, 6×6×6 k-mesh, 3 steps): 56 s on 16 vCPUs (AMD EPYC).", "VASP, PBEsol single point with band energies (6 atoms, 432 k-points, bands at 45 k-points): 44 s on 16 vCPUs (AMD EPYC).", "Together these used 66 vCPU-minutes."]}}